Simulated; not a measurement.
{"formula": "Mg2Au8Sb", "space_group": "C2/m", "property": "Mössbauer parameters", "of": {"nucleus": "197Au"}, "method": {"name": "r²SCAN", "program": "dft", "known_error": "Those of linear gold(I) were 11 to 38% too small, and those of square-planar gold(III) up to 1.9 mm/s off, most of all where the measured one is near zero."}, "notes": ["Spin–orbit coupling is left out, which can move the gradients at and beside Au and Sb. In our tests it moved some heavy elements' by next to nothing, and Bi's in Bi₂Se₃ by over half.", "Where the asymmetry is near 1, the signs and Vzz's axis say little."], "caution": "Some of these results are doubtful; see the notes after them.", "structure": {"cell": {"a": 15.108, "b": 4.078, "c": 6.677, "beta": 103.51}, "sites": [["Mg", "4i", 0.2792, 0, 0.3432], ["Au", "4i", 0.1014, 0, 0.4669], ["Au", "4i", 0.1806, 0, 0.9162], ["Au", "4i", 0.3476, 0, 0.7805], ["Au", "4i", 0.4571, 0, 0.2812], ["Sb", "2a", 0, 0, 0]], "relaxed_in": "r²SCAN", "starting_structure": "a calculated one from the Alexandria database"}, "values": {"sites": {"Au1": {"isomer_shift_mm_per_s": null, "quadrupole_splitting_mm_per_s": 1.06, "Vzz_1e21_V_per_m2": 10.0, "asymmetry": 0.09, "Vzz_axis": "at 47° to its shortest bond (to Mg)"}, "Au2": {"isomer_shift_mm_per_s": null, "quadrupole_splitting_mm_per_s": -0.37, "Vzz_1e21_V_per_m2": -3.48, "asymmetry": 0.28, "Vzz_axis": "at 83° to its shortest bond (to Mg)"}, "Au3": {"isomer_shift_mm_per_s": null, "quadrupole_splitting_mm_per_s": -1.6, "Vzz_1e21_V_per_m2": -13.2, "asymmetry": 0.94, "Vzz_axis": "at 72° to its shortest bond (to Mg)"}, "Au4": {"isomer_shift_mm_per_s": null, "quadrupole_splitting_mm_per_s": 0.13}}}, "ground_state": {"method": "r²SCAN", "program": "dft", "energy_above_hull_meV_per_atom": 76, "magnetic_order": "none"}, "notes_on_the_results": {"notes": ["The parameters are for atoms at rest. Velocities are for the γ ray of 77.3 keV. The splitting has the sign of eQVzz, for the ground level's tabulated quadrupole moment Q of +547 mb (Stone, IAEA, INDC(NDS)-0833, 2021). A site's number counts its element's sites in the structure's order.", "At Au1 the isomer shift comes out as +1.33 mm/s.", "At Au1, a coarser mesh of k-points changes the quadrupole splitting by 0.07 mm/s.", "At Au2 the isomer shift comes out as +0.85 mm/s.", "At Au2, a coarser mesh of k-points changes the quadrupole splitting by 0.04 mm/s.", "At Au3 the isomer shift comes out as +1.87 mm/s.", "At Au4 the isomer shift comes out as +0.71 mm/s.", "At Au4, a coarser mesh of k-points changes the quadrupole splitting by 0.10 mm/s.", "So its gradient, in 10²¹ V/m², isn't given as a value: Vzz = +1.20 at 23° to its shortest bond (to Mg) and η = 0.55.", "By Löwdin's projections in the DFT code, Au1's d orbitals hold 9.78 electrons, and dxy + dx²−y² − (dxz + dyz)/2 − dz² is −0.02, with z along the axis of Vzz; Au2's d orbitals hold 9.78 electrons, and dxy + dx²−y² − (dxz + dyz)/2 − dz² is +0.02, with z along the axis of Vzz; Au3's d orbitals hold 9.78 electrons, and dxy + dx²−y² − (dxz + dyz)/2 − dz² is 0.00, with z along the axis of Vzz. These counts move charge from anions to cations, so they compare only between sites with like neighbours, and to about 0.03 electron. A positive imbalance makes Vzz more positive, but uneven p orbitals, which aren't counted, often outweigh it.", "The isomer shift is against a source in Pt, from the density at the nucleus by a straight line that is fitted to the measured shifts of 12 sites. It misses those by nearly a fifth of their range, so the shift isn't given as a value."]}, "run_times": {"this_property": ["r²SCAN single point with electric field gradients (11 atoms, 1,024 k-points): 1.8 min on 16 vCPUs (Intel Xeon).", "r²SCAN single point with electric field gradients on a coarser k-mesh as a check (11 atoms, 450 k-points): 1.9 min on 4 vCPUs (Intel Xeon).", "r²SCAN single point (11 atoms, 450 k-points): 18 s on 16 vCPUs (AMD EPYC).", "Together these used 40 vCPU-minutes."]}}